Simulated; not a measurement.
{"formula": "LiCo2Cl6", "space_group": "C2/c", "property": "relaxed structure and formation energy", "method": {"name": "r²SCAN+U+rVV10 (U = 2.3 eV on Co)", "program": "dft", "known_error": "On oxides and halides with a U in our tests, it missed measured formation enthalpies by 0.03 eV per atom and volumes by 2% on average. Its competing phases and elements may have used any of our builds. Put on one zero, their energies agreed within 0.13 meV per atom in nine of ten, but about one magnetic run in fifty ended in another state."}, "notes": ["A learned potential took the relaxation's first steps, and DFT finished it. No distortion of lower symmetry was looked for, except any that an order of spins or orbitals brings, so the crystal may be unstable against one.", "The hull is built from a list of measured and predicted phases of these elements, in the same method. Most of those were relaxed by a learned potential and then loosely by DFT, which in a few left the potential's cell as it was.", "The energies of the metals with a U, and of O₂, F₂ and Cl₂, each have a shift that is fitted to measured formation enthalpies.", "A label such as Cl1 counts that element's sites, in the structure's order.", "The formation energy is relative to bcc Li, Co's fitted energy and Cl₂'s fitted energy.", "Our list of phases has no other structure of this formula, so none was compared.", "r²SCAN+U+rVV10 can choose the wrong magnetic order, or give one to a crystal that really has none."], "caution": "Some of these results are doubtful; see the notes after them.", "structure": {"cell": {"a": 11.942, "b": 10.868, "c": 6.383, "beta": 99.92}, "sites": [["Li", "4e", 0, 0.0948, 0.25], ["Co", "8f", 0.1948, 0.4111, 0.3078], ["Cl", "8f", 0.1171, 0.083, 0.6188], ["Cl", "8f", 0.1288, 0.248, 0.1276], ["Cl", "8f", 0.1271, 0.4183, 0.6185]], "relaxed_in": "r²SCAN+U+rVV10 (U = 2.3 eV on Co)", "before_relaxation": {"source": "a calculated one from the Alexandria database", "space_group": "C2/c", "cell": {"a": 13.791, "b": 13.968, "c": 6.113, "beta": 115.11}, "sites": [["Li", "4e", 0, 0.242, 0.25], ["Co", "8f", 0.2456, 0.4172, 0.3515], ["Cl", "8f", 0.0994, 0.1414, 0.592], ["Cl", "8f", 0.1057, 0.3379, 0.1065], ["Cl", "8f", 0.2361, 0.4321, 0.7098]]}}, "values": {"formation_energy_eV_per_atom": -1.045, "energy_above_hull_meV_per_atom": 122, "band_gap_eV": 0.0, "states_at_fermi_level_per_eV_per_atom": 0.4, "unenhanced_sommerfeld_coefficient_mJ_per_K2_per_mol_of_atoms": 0.95, "density_g_per_cm3": 2.75, "volume_Å3_per_atom": 22.67, "magnetic_order": "antiferromagnetic", "kind_of_order_is_decided_in_this_method": true, "net_moment_μB_per_formula_unit": 0.0, "dimensions_of_bonding": 3, "is_polar": false, "nearest_neighbours_Å": {"Co–Cl": 2.18, "Li–Cl": 2.48}, "neighbours": {"Li": "6 Cl (2 at 2.48, 2 at 2.53 and 2 at 2.61 Å) [LiCl₆ octahedron, angles 84 to 96°]", "Co": "4 Cl at 2.18 to 2.28 Å [CoCl₄ tetrahedron, angles 107 to 113°]", "Cl1": "1 Co at 2.21 Å and 2 Li at 2.53 and 2.61 Å", "Cl2": "1 Co at 2.18 Å and 1 Li at 2.48 Å", "Cl3": "2 Co at 2.27 and 2.28 Å (110° apart)"}, "shortest_distances_of_other_pairs_Å": {"Co–Co": 3.73, "Li–Li": 3.8}, "lowest_mixture_of_other_formulas": [{"formula": "CoCl2", "space_group": "R-3m", "share_of_atoms": 0.667, "formation_energy_eV_per_atom": -1.06, "structure_is_from": "the Materials Project"}, {"formula": "LiCl", "space_group": "Fm-3m", "share_of_atoms": 0.222, "formation_energy_eV_per_atom": -2.07, "structure_is_from": "the Materials Project"}, {"formula": "Cl2", "share_of_atoms": 0.111}], "energy_above_that_mixture_meV_per_atom": 122}, "notes_on_the_results": {"notes": ["The states at the Fermi level are averaged over about 0.1 eV. Its bands overlap so little that this average may be what gives it most of them, so they and the Sommerfeld coefficient are only rough.", "The crystal's relaxation moved far from the starting structure.", "Through its 6 Cl, Li shares edges with 2 Li, and corners with 6 Co. Through its 4 Cl, Co shares corners with 3 Li and 2 Co (Co–Cl–Co 110°).", "Occupations of the d shells' natural orbitals, out of 1 for each spin, with U = 2.3 eV on Co: Co, majority 1.00 × 3, 0.99 × 2 and minority 0.99, 0.81, 0.16 × 2, 0.13.", "The electrons with a U may settle in several states, and this is the lowest that a search found in this cell.", "Any gap is under 0.05 eV, as the valence and conduction bands touch or nearly do. They are at most 0.01 eV apart.", "The crystal comes out as a metal with its U, which suits insulators: a U favours moments, and an order of charges or orbitals that would open a gap can be missed."]}, "run_times": {"relaxation_and_ground_state": ["The learned potential PET-OMat, first guess at the structure, which DFT may not use (18 atoms): 11 s on 4 vCPUs (AMD EPYC).", "r²SCAN+U+rVV10 single point, 12 runs (spin-polarised): from 21 s (18 atoms, 40 k-points, light settings) to 1.8 min (36 atoms, 24 k-points, light settings) on 16 vCPUs, summing to 10 min.", "r²SCAN+U+rVV10 search for the lowest filling of the orbitals, 2 runs (spin-polarised, light settings): 2.5 min (36 atoms, 4 k-points) and 9.2 min (18 atoms, 12 k-points) on 4 vCPUs (Intel Xeon).", "r²SCAN+U+rVV10 relaxation, 3 runs (spin-polarised): from 45 s (18 atoms, 108 k-points, 2 steps) to 2.0 min (18 atoms, 81 k-points, 18 steps) on 16 vCPUs (Intel Xeon), summing to 4.1 min.", "r²SCAN+U+rVV10 single point, 13 runs: from 5 s (18 atoms, 30 k-points, spin-polarised) to 2.0 min (36 atoms, 126 k-points, spin-polarised) on 16 vCPUs, summing to 6.4 min.", "r²SCAN+U+rVV10 single point with band energies (36 atoms, 126 k-points, bands at 124 k-points, spin-polarised): 3.7 min on 16 vCPUs (Intel Xeon).", "Together these used 7.4 vCPU-hours."]}}